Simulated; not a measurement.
{"formula": "Y3FeC4", "space_group": "Immm", "property": "electric field gradients and quadrupole couplings", "method": {"name": "r²SCAN", "program": "dft", "known_error": "In our tests on 74 crystals, none a known magnet or with a U, 83 quadrupole couplings lay typically 10% from the measured ones, but small ones can be far off, and in four salts with nearly degenerate d orbitals Fe's Mössbauer splittings were mostly 1.6 to 3 times too large."}, "notes": ["The gradients are for atoms at rest. Vzz is the tensor's principal value of largest size. A site's number counts its element's sites in the structure's order.", "The gradients are those of the magnetic state, whose order, uneven filling of the orbitals or slight distortion can give a site a gradient or an asymmetry that the structure's symmetry forbids. Where it makes a site's atoms differ, the largest is given.", "The remaining notes are on the crystal's structure and ground state.", "r²SCAN puts the magnetic metals Cr, Fe and Co too low in energy beside many of their compounds, so one that has been made can seem unstable, most of all where that element is among its competing phases.", "r²SCAN can give a metal moments that are too large, or that the real one lacks, and can choose the wrong order."], "caution": "Some of these results are doubtful; see the notes after them.", "structure": {"cell": {"a": 3.771, "b": 4.562, "c": 12.834}, "sites": [["Y", "2a", 0, 0, 0], ["Y", "4j", 0.5, 0, 0.3141], ["Fe", "2c", 0.5, 0.5, 0], ["C", "8l", 0, 0.3413, 0.3778]], "relaxed_in": "r²SCAN", "starting_structure": "a calculated one from the Alexandria database"}, "values": {"sites": {"Y1": {"Vzz_1e21_V_per_m2": 8.61, "asymmetry": 0.38}, "Y2": {"Vzz_1e21_V_per_m2": -4.28, "asymmetry": 0.55}, "Fe": {"Vzz_1e21_V_per_m2": -4.81, "asymmetry": 0.94}, "C": {"Vzz_1e21_V_per_m2": -1.5, "asymmetry": 0.84}}}, "ground_state": {"method": "r²SCAN", "program": "dft", "energy_above_hull_meV_per_atom": 120, "magnetic_order": "antiferromagnetic"}, "notes_on_the_results": {"notes": ["By Löwdin's projections, C's p orbital along the axis of Vzz holds 1.13 electrons, and the two across it 1.12 each on average. These counts move charge from anions to cations, so they compare only between sites with like neighbours, and to about 0.03 electron. In our tests an imbalance of under 0.2 electron followed the gradient poorly.", "At Y1, Y2 and Fe, a coarser mesh of k-points may change the gradient by up to a quarter, or by 0.04 × 10²¹ V/m² where it is small.", "Where the asymmetry is near 1, Vzz's sign and axis say little."]}, "run_times": {"this_property": ["r²SCAN single point with electric field gradients, 2 runs (16 atoms, spin-polarised): 31 s (441 k-points) and 65 s (875 k-points) on 16 vCPUs (Intel Xeon).", "r²SCAN single point (16 atoms, 441 k-points, spin-polarised): 30 s on 16 vCPUs (Intel Xeon).", "Together these used 34 vCPU-minutes."]}}